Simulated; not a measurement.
{"formula": "RbI", "space_group": "Fm-3m", "property": "the elastic constants, and the bulk, shear and Young's moduli", "method": {"name": "small strains, starting from the crystal as relaxed in vdW-DF2", "program": "VASP 6.6.1", "run_in": "vdW-DF2", "as_run": ["VASP strained the relaxed crystal, in vdW-DF2."], "in_general": "The cell is strained slightly along each independent direction, its atoms are relaxed, and the elastic constants are read from the stresses, in the ground state's own method and magnetic order. The moduli are Hill's means for a dense polycrystal at 0 K. They say how a perfect crystal gives at first, and nothing of when it yields or breaks. Our DFT code, VASP or ABINIT gives the forces and stresses, and our own scripts fit the constants to them. Outside our DFT code they also relax the atoms, and they correct VASP's stress for its cutoff."}, "notes": ["VASP strained the relaxed crystal, in vdW-DF2."], "caution": "Some of these results are doubtful; see the notes after them.", "structure": {"cell": {"a": 7.475}, "sites": [["Rb", "4a", 0, 0, 0], ["I", "4b", 0.5, 0.5, 0.5]], "relaxed_in": "vdW-DF2", "starting_structure": "a measured one from the Crystallography Open Database"}, "values": {"bulk_modulus_in_GPa": 12, "shear_modulus_in_GPa": 6, "Young's_modulus_in_GPa": 14}, "notes_on_the_results": {"notes": ["Elastic constants in GPa (atoms relaxed under strains of about 1%): C₁₁ = 29.5, C₁₂ = 2.6, C₄₄ = 2.8.", "A polycrystal, by Hill's mean: bulk modulus 11.6 GPa, shear modulus 5.6 GPa, Young's modulus 14.4 GPa, Poisson's ratio 0.29. The crystal is so anisotropic that the mean is only a rough guide, since Reuss's and Voigt's bounds put the shear modulus between 4.1 and 7.1 GPa."]}, "run_times": {"this_calculation": ["The learned potential PET-OMat, finite-difference Hessian to precondition DFT's relaxation, 2 runs (2 atoms): 1 s each on 4 vCPUs (AMD EPYC).", "VASP, vdW-DF2 relaxation in a fixed cell for the elastic constants, 2 runs (2 atoms, 6×6×6 k-mesh, 1 step): 24 to 43 s each on 16 vCPUs (AMD EPYC).", "Together these used 18 vCPU-minutes."]}}